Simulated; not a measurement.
{"formula": "LuBi(BO3)2", "space_group": "R-3", "property": "doping limits", "method": {"name": "r²SCAN supercells of the charged native defects, at one k-point, corrected for their size, and set against HSE06's band edges", "program": "VASP 6.6.1, with our DFT code for the band edges and the permittivity, and pydefect 0.10.1 for the correction", "known_error": "Where two crystals' limits differed by 0.75 eV or more, the one with the lower value had reached the higher measured carrier density in 26 of 26 p-type pairs, mostly against three oxides, and 36 of 47 n-type ones, and in wide gaps the limits can be too hopeful by 0.7 eV or more."}, "notes": ["A limit is the Fermi level at which the first of these native defects costs nothing, and says nothing of whether a dopant dissolves or is shallow.", "The remaining notes are on the crystal's structure and ground state.", "With spin–orbit coupling a gap in r²SCAN is usually too narrow, so it needn't be nearer the real one than the gap without."], "caution": "Some of these results are doubtful; see the notes after them.", "values": {"host_band_gap_eV": 5.25, "p_type_limit_above_valence_band_eV": null, "n_type_limit_below_conduction_band_eV": null, "growth_for_these_limits": "the best for each doping", "are_only_lower_bounds": true}, "structure": {"cell": {"a": 5.025, "c": 16.617}, "sites": [["Lu", "3a", 0, 0, 0], ["Bi", "3b", 0, 0, 0.5], ["B", "6c", 0, 0, 0.2528], ["O", "18f", 0.0215, 0.2844, 0.7473]], "relaxed_in": "r²SCAN", "starting_structure": "a calculated one, made by putting other elements into a structure from the Materials Project or the Crystallography Open Database and relaxing it with the learned potential PET-OMat"}, "ground_state": {"method": "r²SCAN", "program": "our DFT code", "energy_above_hull_meV_per_atom": 11, "magnetic_order": "none"}, "notes_on_the_results": {"notes": ["The limits are from vacancies of Lu, Bi, B and O; the vacancy of a whole BO₃ ion; interstitial Lu, Bi, B and O; the antisites O on Lu, O on B, O on Bi, Lu on O, B on O, Bi on O and Bi on Lu. Net charges are in brackets, with any spin. With its electrons paired, each is taken at its usual charges, or, if it has none, at growing charges of both signs, up to one that is too great for it, and beyond 4 only as far as its ions' full charges lead. Unpaired electrons are tried where one of those states has a level for them. A listed state needn't be the defect's stable one anywhere in the gap, and at a high charge may include carriers that the host traps beside it. No molecular ion was calculated as an interstitial. The supercell has 60 atoms, and its images lie 9.5 Å apart. There, at one mean-value k-point, away from Γ, VASP relaxed 91 defect structures with PBEsol, and then, with r²SCAN, each defect's best at each charge that it held. A relaxation stops, often at its first step in the second functional, once it is predicted to gain under 4 meV more in the first or 8 meV in the second, and that gain is counted. One that runs out of steps may have up to 50 meV left. The size correction (after Kumagai and Oba) uses a static permittivity of 17.0 to 19.6 by axis.", "Aligned by the mean electrostatic potential, HSE06's valence-band top lies 0.61 eV below r²SCAN's, and its conduction-band bottom 0.27 eV above r²SCAN's, whose gap is 4.37 eV with the supercell's settings. These values leave out spin–orbit coupling, which narrows the ground state's gap by 0.92 eV. HSE06 can make a gap this wide too narrow, and both limits too hopeful. In our tests the limits were up to 0.7 eV too hopeful in main-group oxides and nitrides, and the gaps fell shortest in salts, while those of titanates and a tantalate were about right. The chemical potentials are bounded by the crystal's competing phases, calculated in our DFT code with r²SCAN at 0 K, and by O₂ at 1000 K and 1 bar, with free energies from CODATA and the NIST-JANAF tables. Any lower form of its own formula is ignored. These energies put the crystal 11 meV per atom above its competing phases of other formulas, which is within the functional's error, so it is taken as level with them, which narrows the chemical potentials' range or fixes them.", "p-type limit: not settled, since the whole cell rearranged around Bi on O (5+), which might pin first. The structures that did settle put it at 0.82 eV or more, counted from the valence-band top into the gap. With the Fermi level at that value, Bi on Lu (2+) costs nothing. This is with chemical potentials, counted from the elements at 0 K, of −8.40 eV for Lu, −1.66 eV for Bi, −4.97 eV for B and −1.10 eV for O, in equilibrium with O₂ gas at 1000 K and 1 bar, solid Bi₄O₃(BO₃)₂ from the Materials Project, solid Bi₃B₅O₁₂ from the Materials Project and solid LuBO₃ (structure by analogy). The limit depends on how stable solid LuBO₃ really is, for which only a predicted structure was used.", "In that growth, with the Fermi level at the valence-band top, the formation energies, in the order in which the donors would pin it, are −1.63 eV for Bi on Lu (2+), −0.75 eV for Bi on Lu (+, spin 1/2), −1.41 eV for the BO₃ vacancy (3+), −0.40 eV for the O vacancy (2+), −0.25 eV for interstitial B (3+), 0.45 eV for interstitial Lu (3+), 0.70 eV for interstitial Bi (3+), 1.66 eV for B on O (4+, spin 1/2), 1.31 eV for the BO₃ vacancy (2+, spin 1/2), 1.73 eV for interstitial B (2+, spin 1/2), 2.77 eV for B on O (3+), 3.87 eV for Bi on O (3+), 2.84 eV for interstitial Lu (2+, spin 1/2), 5.38 eV for Lu on O (3+), 2.44 eV for the O vacancy (+, spin 1/2), 5.61 eV for B on O (2+, spin 1/2), 6.16 eV for Bi on O (2+, spin 1/2), 8.58 eV for Lu on O (2+, spin 1/2), 4.76 eV for O on B (+), 6.48 eV for O on Lu (+) and 8.18 eV for B on O (+). For interstitial Bi (5+), Lu on O (+), Lu on O (5+), Lu on O (4+), B on O (5+), Bi on O (+) and Bi on O (4+) there is only a rough estimate from PBEsol, by which each would pin the Fermi level later. Bi on Lu (2+) has 6 O at 2.13 to 2.16 Å, where Lu had 6 O at 2.22 Å.", "n-type limit: not settled, since the whole cell rearranged around O on Lu (5−), which might pin first. The structures that did settle put it at 2.10 eV or more, counted from the conduction-band bottom into the gap. With the Fermi level at that value, interstitial O (2−) costs nothing. This is with chemical potentials, counted from the elements at 0 K, of −6.74 eV for Lu, 0.00 eV for Bi, −3.31 eV for B and −2.20 eV for O, in equilibrium with elemental Bi, solid Bi₄O₃(BO₃)₂ from the Materials Project, solid Bi₃B₅O₁₂ from the Materials Project and solid LuBO₃ (structure by analogy).", "In that growth, with the Fermi level at the conduction-band bottom, the formation energies, in the order in which the acceptors would pin it, are −4.20 eV for interstitial O (2−), −5.73 eV for the Lu vacancy (3−), −5.16 eV for the Bi vacancy (3−), −4.75 eV for the B vacancy (3−), −5.13 eV for O on Lu (4−, spin 1/2), −1.92 eV for O on Lu (3−), −1.12 eV for the B vacancy (2−, spin 1/2), −1.01 eV for the Lu vacancy (2−, spin 1/2), 2.42 eV for B on O (4−, spin 1/2), 1.45 eV for O on Lu (2−, spin 1/2), 2.10 eV for O on Bi (2−, spin 1/2), 3.16 eV for B on O (3−), 5.03 eV for B on O (2−, spin 1/2), 4.54 eV for Bi on O (−), 4.97 eV for O on B (−), 5.49 eV for O on Lu (−), 6.46 eV for O on Bi (−, spin 1) and 7.26 eV for B on O (−). For a lower form of O on B (−), O on B (3−), O on B (5−), O on B (2−), O on Bi (3−), Lu on O (−), Lu on O (3−), Bi on O (3−) and Bi on O (2−) there is only a rough estimate from PBEsol, by which each would pin the Fermi level later. Interstitial O (2−) has 1 B at 1.49 Å and 1 Bi at 2.31 Å, and one O atom has moved 0.8 Å away from it.", "O on Lu (3+), O on Lu (2+), O on B (3+), O on B (2+) and O on Bi (+) are left out, since each doesn't hold that charge here, and takes electrons from the valence band or from distant atoms. O on Bi (5−) is left out, since it doesn't hold that charge here, and gives electrons to the conduction band or to distant atoms. Interstitial Bi (2+) is left out, since it gave no energy, so a limit may in truth lie deeper in the gap. Whether a defect holds a charge was tested only in PBEsol or r²SCAN, so a state that is left out might be held with the Fermi level between r²SCAN's band edge and HSE06's. One of the runs for each of O on Lu (5−) and O on Bi (5−) gave no usable energy, so a cheaper form may have been missed. A hole or an electron in a wide orbital that is made of a band's own states is taken to move with that band's edge from r²SCAN to HSE06. The formation energies above include that change, which is 0.61 eV for the Lu vacancy (2−, spin 1/2) and 0.61 eV for O on Lu (4−, spin 1/2).", "The remaining notes are on the crystal's structure and ground state.", "Without spin–orbit coupling, a wide gap in r²SCAN of an oxide of Bi is typically within about 10% of the measured edge of absorption."]}, "run_times": {"this_property": ["Our DFT code, r²SCAN single point (10 atoms, 81 k-points): 4 s on 4 vCPUs (Intel Xeon).", "Our DFT code, HSE06 single point with band energies (10 atoms, 50 k-points, bands at 2 k-points): 34 s on 16 vCPUs (Intel Xeon).", "Our DFT code, r²SCAN single point with band energies (10 atoms, 196 k-points, bands at 4 k-points): 22 s on 4 vCPUs (Intel Xeon).", "Our DFT code, r²SCAN DFPT Γ-point phonons, permittivity and Born charges with their ground state (10 atoms, 81 k-points, further k-points of its own for the field's response): 17 s on 16 vCPUs (Intel Xeon).", "pydefect, finite-size charge corrections, 128 runs: 1 to 4 s each on 4 vCPUs, summing to 4.9 min.", "Our DFT code, r²SCAN DFPT permittivity and Born charges with their ground state (10 atoms, 81 k-points, further k-points of its own for the field's response): 10 s on 16 vCPUs (AMD EPYC).", "Our DFT code, RPA@r²SCAN dielectric matrix at one q-point with its ground state (10 atoms, 4 k-points, 1,087 empty bands, 150 eV screening cutoff): 6 s on 16 vCPUs (AMD EPYC).", "Our DFT code, DD-RSH-CAM single point (10 atoms, 50 k-points): 18 s on 16 vCPUs (Intel Xeon).", "Our DFT code, DD-RSH-CAM's screened stand-in single point with band energies (10 atoms, 50 k-points, bands at 2 k-points): 27 s on 16 vCPUs (Intel Xeon).", "Its runs, timed or not, include those on the perfect crystal, and any on an element, but not those behind its hull of competing phases."]}}